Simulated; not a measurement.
{"formula": "AgF", "space_group": "Fm-3m", "property": "a first look at the phonon spectrum and its stability", "method": {"name": "harmonic phonons in a learned potential, starting from the crystal as relaxed in r²SCAN", "program": "the learned potential PET-OMAD", "settings": {"potential": "PET-OMAD"}, "run_in": "PET-OMAD", "by_quantity": ["highest phonon at Γ without LO–TO splitting: PET-OMAD, harmonic, on a structure that the potential relaxed and DFT didn't"], "in_general": "The potential, and not DFT, relaxes the crystal. Force constants come from moving each atom in a supercell. A potential has no electric fields or spins, so the LO–TO splitting is missing. In PET-MAD, 14 of 217 non-magnetic crystals known at room temperature have imaginary modes, and nine in ten of the stable ones' entropies lie within 8% of measured ones (CRC Handbook; Robie and Hemingway, 1995). The potential gives the forces, and no DFT is run. Our own scripts relax the crystal, and find the force constants and frequencies at the calculated wavevectors. phonopy interpolates, and the scripts sum over its modes."}, "notes": ["Dispersion: every mode's frequency in cm⁻¹ along three lines from Γ, in the reciprocal axes of the conventional cell, up to the wave that doubles the primitive cell. A point with * is interpolated."], "caution": "Some of these results are doubtful; see the notes after them.", "values": {"has_no_imaginary_phonon_by_a_learned_potential": false, "lowest_optical_phonon_at_Γ_(negative_if_imaginary)_by_a_learned_potential_in_cm⁻¹": 201, "highest_phonon_at_Γ_without_the_LO_shift_by_a_learned_potential_in_cm⁻¹": 201, "lowest_phonon_among_the_waves_that_double_the_cell_(negative_if_imaginary)_by_a_learned_potential_in_cm⁻¹": -58, "most_imaginary_phonon_(negative_or_0_if_there_is_none)_by_a_learned_potential_in_cm⁻¹": -58, "top_of_the_phonon_spectrum_by_a_learned_potential_in_cm⁻¹": 271, "mean_phonon_frequency_by_a_learned_potential_in_cm⁻¹": null, "ratio_of_the_lowest_phonon_gap's_upper_edge_to_its_lower_(1_if_there_is_no_gap)_by_a_learned_potential": null, "zero-point_energy_by_a_learned_potential_in_meV_per_atom": null, "vibrational_entropy_at_298_K_by_a_learned_potential_in_J/(K·mol_of_atoms)": null, "harmonic_heat_capacity_at_298_K_by_a_learned_potential_in_J/(K·mol_of_atoms)": null}, "structure": {"cell": {"a": 4.921}, "sites": [["Ag", "4a", 0, 0, 0], ["F", "4b", 0.5, 0.5, 0.5]], "relaxed_in": "r²SCAN", "starting_structure": "a measured one from the Crystallography Open Database"}, "notes_on_the_results": {"notes": ["Harmonic phonons in the learned potential PET-OMAD, which learned PBEsol, from moving each atom in a supercell at least 16 Å across. The potential itself relaxed the crystal, to 14.55 Å³ per atom, and every value here is for that structure, which DFT didn't relax.", "Stability: there are imaginary modes at 8 of the 11 wavevectors that were calculated. The lowest mode is 58i cm⁻¹ at X. It has 83% of its kinetic energy on Ag and 17% on F, and moves the atoms mostly along the wavevector. So in this potential the crystal would distort at 0 K. A potential can invent such a mode, and only DFT can settle it.", "At Γ the optical modes are at 201 (×3) cm⁻¹. The whole spectrum's top is 271 cm⁻¹.", "On the zone's boundary, where a wave doubles the cell, the lowest mode at each point is 58i cm⁻¹ at X and 73 cm⁻¹ at L.", "The following don't count as values, since they need every mode to be real. With every imaginary mode, which is 18.1% of all, taken as a real one of the same size, the sums over the zone give a mean frequency of 124 cm⁻¹, a zero-point energy of 23.1 meV per atom, and at 298 K an entropy of 46.4 and a heat capacity of 23.9 J/(K·mol of atoms).", "Along (ζ, 0, 0), ζ = 0: 0 (×3), 201 (×3); ζ = 1/4*: 6i (×2), 58, 204 (×2), 222; ζ = 1/2: 24i (×2), 99, 207 (×2), 218; ζ = 3/4*: 29i (×2), 52, 211 (×2), 223; ζ = 1: 58i, 29i (×2), 214 (×2), 236.", "Along (ζ, ζ, 0), ζ = 0: as above; ζ = 1/4: 20i, 36, 71, 162, 204, 256; ζ = 1/2: 39i, 68, 102, 103, 215, 240; ζ = 3/4: 53i, 22i, 66, 177, 224, 229; ζ = 1: 58i, 29i (×2), 214 (×2), 236.", "Along (ζ, ζ, ζ), ζ = 0: as above; ζ = 1/8*: 16 (×2), 43, 191 (×2), 238; ζ = 1/4*: 32 (×2), 79, 165 (×2), 271; ζ = 3/8*: 52 (×2), 104, 126 (×2), 267; ζ = 1/2: 73 (×2), 96 (×2), 111, 264."], "on_the_method": {"caveats": ["Stability: there are imaginary modes at 8 of the 11 wavevectors that were calculated.", "The following don't count as values, since they need every mode to be real. With every imaginary mode, which is 18.1% of all, taken as a real one of the same size, the sums over the zone give a mean frequency of 124 cm⁻¹, a zero-point energy of 23.1 meV per atom, and at 298 K an entropy of 46.4 and a heat capacity of 23.9 J/(K·mol of atoms)."]}}, "run_times": {"this_calculation": ["The learned potential PET-OMAD, relaxation, and finite-displacement phonons in a supercell (256 atoms, 12 displacements): 18 s on 4 vCPUs (AMD EPYC).", "phonopy, phonon spectrum and thermal properties from given force constants (2 atoms): 3 s on 4 vCPUs (AMD EPYC).", "phonopy, phonon dispersion from given force constants (2 atoms): 2 s on 4 vCPUs (AMD EPYC).", "Together these used 92 vCPU-seconds."]}}